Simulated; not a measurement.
{"material": "amorphous SiO₂/largely crystalline HfO₂ with an oxide layer of 50% Lu and 50% Nb", "family": "dipole layers between amorphous silica and largely crystalline hafnia", "design": {"dopant": "Nb", "codopant": "Lu", "share": 50}, "added_cations_1e14_per_cm2": {"Lu": 3.63, "Nb": 3.63}, "method": "Learned potentials made this structure. NEP89 quenched the two films, and PET-MAD relaxed them, and then, with every mass set to 25 u, melted the middle of the stack at 5000 K, held it at 3200 K for 4.5 ps, cooled it to 1400 K in 9 ps and then to 100 K, and relaxed it. r²SCAN at 500 eV (PAW, Γ point, dipole correction) then relaxed it for up to 12 steps, towards 0.12 eV/Å. Atoms tagged 0 stayed where the potentials put them, and those tagged 2 moved as one body. The undoped stacks' and crystalline oxides' values were calculated beforehand in the DFT code, with the same PAW files. A threshold shift is the vacuum step of a blank, which is the same stack with a layer of HfO₂, less this stack's.", "check_against_measurements": "This method missed its check: for six elements, differences between mean shifts were 0.32 V off, where 0.25 was allowed and predicting no change gives 0.44. That supports a large change's direction, and not its size. The other quantities are unchecked. No measured shift was compared for Lu. No measured shift was compared for Nb.", "limits": "There is no silicon channel, gate metal or fixed charge, and the layer was put at the interface by hand. The potentials have no explicit long-range electrostatics. PET-MAD's energies favour large dipoles more than r²SCAN's do, so it probably exaggerates differences between layers. The slab's free faces can set its gap. The melt's height is fixed by an assumed volume for each oxide, which the added thickness mostly repeats.", "note": "This is one small glass. Its step scatters from glass to glass by 0.6 to 1.2 V, depending on the layer, so only the mean of many is a prediction. A state's shares are as the DFT code divides it among the atoms, and another division would give other shares.", "zero_of_the_shifts": "The blank only adds HfO₂ to HfO₂, which should shift nothing, yet its vacuum step lies 0.26 ± 0.05 V from that of the stack with no layer, for an unknown cause. So the zero of these shifts is unsure by about that much, and those from the blank were mostly more negative than the measured ones.", "threshold_shift_of_all_cells_V": {"mean": 0.104, "standard_error": 0.074, "cells": 128, "mean_from_the_stack_with_no_layer": 0.369}, "r2SCAN": {"vacuum_step_hafnia_less_silica_eV": -1.425, "slab_gap_eV": 3.395, "highest_filled_state_shares": {"O": 0.94, "Si": 0.02, "Hf": 0.02, "Nb": 0.0, "Lu": 0.02}, "lowest_empty_state_shares": {"O": 0.32, "Si": 0.01, "Hf": 0.02, "Nb": 0.64, "Lu": 0.02}, "threshold_shift_V": -0.366, "largest_force_left_eV_per_angstrom": 0.1, "dopants": {"Lu": {"effective_coordination_number": 5.21, "oxygen_bond_angstrom": 2.206, "share_of_its_oxygens_on_Si": 0.45, "share_of_its_oxygens_on_Hf": 0.55}, "Nb": {"effective_coordination_number": 4.54, "oxygen_bond_angstrom": 1.925, "share_of_its_oxygens_on_Si": 0.3, "share_of_its_oxygens_on_Hf": 0.55}}, "Si_O_Si_bridges": 41, "oxygens_on_one_Si": 14, "O_O_bonds": 0}, "structure_from_the_learned_potentials": {"cell_angstrom": [10.5, 10.5, 29.0], "elements": "O O Si O Si O Si O O O O Si O Si O O Si O O O O O O Si O O O O Si O O O Si Si Si O O Si O O Si O Si O O Si Si O O Si O Si Si O Si Si O O O O O O O O O O O Si O O Si Si Hf O O Hf O Hf Hf O O O O O O Hf O Hf O O O O O Hf Hf O Hf Hf O O Hf Hf O O Hf Hf Hf O O Hf O Hf O O O O O O Hf Hf O O O Hf O Hf O O O O O O O O O O O O Hf O O O Hf Hf Nb O O O Nb O O O Nb Lu O Lu Lu O O O Nb O O O O O Lu O", "tags": "111000110001001010101111110011110111101001001100010100001011100110110101222222112212222211212222122111211211212111222212121211211121111121121121111111111111111111111111", "positions_angstrom": [[1.162, 5.93, 16.508], [3.44, 5.865, 9.665], [1.581, 7.781, 11.134], [10.055, 2.446, 8.802], [4.059, 4.326, 5.852], [10.076, 6.903, 7.643], [4.391, 6.91, 10.52], [5.458, 0.796, 14.088], [9.13, 8.247, 5.765], [6.52, 6.773, 7.607], [8.006, 0.011, 5.697], [5.478, 1.017, 10.536], [5.602, 4.932, 5.786], [1.937, 6.441, 5.544], [1.16, 7.738, 9.58], [5.473, 0.71, 6.434], [10.045, 5.579, 11.734], [7.048, 4.171, 7.839], [10.27, 4.635, 10.422], [9.766, 10.467, 7.55], [8.959, 0.308, 9.979], [6.539, 10.308, 10.804], [0.67, 0.262, 16.434], [2.921, 1.475, 9.33], [5.38, 4.424, 9.56], [0.807, 9.018, 12.012], [3.003, 5.303, 5.006], [2.064, 6.485, 7.169], [8.015, 9.657, 10.635], [8.483, 6.146, 11.615], [3.118, 3.113, 9.541], [7.971, 3.423, 10.082], [3.913, 1.186, 6.278], [9.898, 8.774, 12.999], [6.625, 3.445, 9.195], [5.262, 1.946, 11.829], [5.342, 6.168, 11.653], [9.46, 9.825, 6.06], [2.506, 3.013, 15.855], [7.665, 1.368, 7.891], [1.809, 9.397, 5.801], [7.969, 8.265, 9.749], [6.841, 5.403, 6.783], [6.835, 9.361, 7.81], [10.054, 9.908, 14.149], [9.584, 3.176, 10.25], [6.793, 7.977, 8.665], [0.389, 10.054, 5.276], [3.007, 0.001, 5.569], [4.439, 1.738, 13.219], [3.948, 2.685, 5.56], [3.839, 4.441, 8.968], [1.074, 7.456, 8.004], [0.328, 6.162, 5.239], [9.141, 1.09, 8.566], [9.542, 6.713, 6.117], [5.928, 2.006, 9.343], [3.537, 4.511, 7.332], [4.056, 0.486, 10.017], [4.374, 3.228, 13.955], [3.203, 7.812, 11.254], [3.166, 1.264, 7.724], [1.465, 8.93, 7.364], [9.881, 2.396, 11.671], [5.41, 7.792, 9.598], [2.218, 7.992, 5.039], [7.5, 3.689, 12.584], [4.01, 3.392, 15.554], [8.254, 5.712, 6.004], [1.591, 1.073, 10.124], [6.946, 0.243, 6.94], [9.976, 9.834, 15.808], [9.926, 8.887, 23.557], [2.922, 2.389, 21.988], [8.171, 4.793, 23.984], [8.175, 0.979, 22.468], [9.92, 2.392, 21.985], [4.673, 0.979, 22.472], [6.387, 0.878, 15.796], [8.182, 3.783, 20.0], [2.923, 7.637, 21.972], [1.174, 10.031, 23.989], [6.642, 1.267, 18.154], [8.177, 10.036, 23.99], [9.924, 5.11, 22.169], [6.425, 8.888, 23.561], [6.423, 10.364, 22.179], [1.176, 6.225, 22.452], [8.132, 5.55, 16.525], [8.175, 9.078, 20.214], [4.671, 10.035, 23.994], [2.896, 1.196, 18.415], [9.929, 7.638, 21.969], [2.925, 3.643, 23.57], [6.424, 3.646, 23.565], [8.172, 2.35, 23.941], [2.962, 2.69, 19.847], [9.922, 3.644, 23.567], [9.926, 10.364, 22.173], [6.475, 6.531, 18.428], [4.657, 0.032, 18.446], [8.222, 5.349, 18.594], [4.675, 2.348, 23.945], [4.81, 1.251, 20.21], [6.377, 7.858, 19.875], [1.174, 0.978, 22.467], [9.97, 2.725, 19.862], [1.212, 6.507, 20.303], [1.174, 7.589, 23.927], [9.914, 7.929, 19.926], [1.174, 4.787, 23.985], [1.166, 5.247, 18.632], [10.07, 4.04, 18.175], [2.558, 9.141, 17.967], [6.424, 5.111, 22.164], [8.177, 7.595, 23.923], [6.419, 2.39, 21.985], [2.926, 5.108, 22.171], [2.886, 7.895, 19.868], [8.175, 6.228, 22.45], [9.918, 6.598, 18.448], [4.676, 4.792, 23.985], [9.824, 9.419, 18.442], [2.924, 8.886, 23.56], [1.182, 9.065, 20.098], [6.689, 4.277, 15.928], [1.17, 2.344, 23.942], [4.601, 6.565, 20.304], [5.25, 2.503, 16.238], [8.17, 1.191, 20.243], [6.426, 7.64, 21.971], [0.023, 1.864, 14.092], [1.144, 1.268, 20.319], [9.988, 1.444, 18.306], [8.176, 6.548, 20.335], [4.671, 4.836, 16.085], [4.678, 7.594, 23.923], [2.795, 4.059, 18.341], [6.454, 2.642, 19.745], [2.924, 10.362, 22.176], [6.874, 5.651, 14.245], [4.56, 9.037, 19.798], [4.674, 6.226, 22.45], [1.111, 0.062, 18.645], [8.166, 10.402, 18.735], [2.924, 7.862, 15.249], [10.019, 4.775, 13.147], [8.448, 10.332, 16.3], [9.202, 3.089, 13.76], [2.848, 6.679, 18.217], [0.87, 6.492, 11.782], [2.943, 1.214, 12.959], [1.938, 7.727, 16.625], [0.582, 2.452, 16.266], [5.029, 10.241, 16.559], [9.85, 6.106, 15.357], [4.645, 5.267, 18.415], [8.679, 9.27, 12.047], [9.683, 7.368, 13.663], [6.629, 4.001, 17.984], [6.936, 5.408, 12.452], [0.035, 8.29, 16.117], [4.775, 3.742, 19.925], [9.818, 3.901, 15.357], [1.168, 3.796, 20.176], [7.635, 2.654, 15.017], [1.093, 0.928, 12.134], [6.619, 9.35, 18.429]]}, "structure_after_r2SCAN": {"cell_angstrom": [10.5, 10.5, 29.0], "elements": "O O Si O Si O Si O O O O Si O Si O O Si O O O O O O Si O O O O Si O O O Si Si Si O O Si O O Si O Si O O Si Si O O Si O Si Si O Si Si O O O O O O O O O O O Si O O Si Si Hf O O Hf O Hf Hf O O O O O O Hf O Hf O O O O O Hf Hf O Hf Hf O O Hf Hf O O Hf Hf Hf O O Hf O Hf O O O O O O Hf Hf O O O Hf O Hf O O O O O O O O O O O O Hf O O O Hf Hf Nb O O O Nb O O O Nb Lu O Lu Lu O O O Nb O O O O O Lu O", "tags": "111000110001001010101111110011110111101001001100010100001011100110110101222222112212222211212222122111211211212111222212121211211121111121121121111111111111111111111111", "positions_angstrom": [[1.426, 6.037, 16.355], [3.445, 5.871, 9.657], [1.604, 7.81, 11.098], [10.055, 2.446, 8.802], [4.059, 4.326, 5.852], [10.076, 6.903, 7.643], [4.396, 6.92, 10.506], [5.622, 0.914, 13.969], [9.13, 8.247, 5.765], [6.52, 6.773, 7.607], [8.006, 0.011, 5.697], [5.471, 1.033, 10.46], [5.602, 4.932, 5.786], [1.937, 6.441, 5.544], [1.163, 7.775, 9.56], [5.473, 0.71, 6.434], [10.034, 5.636, 11.645], [7.048, 4.171, 7.839], [10.204, 4.666, 10.347], [9.766, 10.467, 7.55], [8.966, 0.312, 9.975], [6.531, 10.329, 10.747], [0.904, 0.35, 16.282], [2.906, 1.484, 9.323], [5.374, 4.406, 9.555], [0.828, 9.05, 11.946], [3.003, 5.303, 5.006], [2.064, 6.485, 7.169], [8.007, 9.675, 10.614], [8.481, 6.207, 11.563], [3.096, 3.121, 9.54], [7.936, 3.333, 10.069], [3.913, 1.186, 6.278], [9.93, 8.839, 12.928], [6.6, 3.414, 9.165], [5.343, 2.035, 11.71], [5.343, 6.185, 11.635], [9.46, 9.825, 6.06], [2.682, 3.123, 15.73], [7.665, 1.368, 7.891], [1.809, 9.397, 5.801], [7.973, 8.275, 9.744], [6.841, 5.403, 6.783], [6.835, 9.361, 7.81], [10.172, 9.996, 14.044], [9.564, 3.183, 10.224], [6.793, 7.977, 8.665], [0.389, 10.054, 5.276], [3.007, 0.001, 5.569], [4.572, 1.84, 13.128], [3.948, 2.685, 5.56], [3.833, 4.441, 8.968], [1.074, 7.456, 8.004], [0.328, 6.162, 5.239], [9.141, 1.09, 8.566], [9.542, 6.713, 6.117], [5.853, 1.991, 9.216], [3.537, 4.511, 7.332], [4.028, 0.492, 10.027], [4.544, 3.34, 13.846], [3.217, 7.836, 11.232], [3.166, 1.264, 7.724], [1.465, 8.93, 7.364], [9.915, 2.442, 11.654], [5.407, 7.803, 9.582], [2.218, 7.992, 5.039], [7.602, 3.741, 12.572], [4.187, 3.5, 15.45], [8.254, 5.712, 6.004], [1.575, 1.086, 10.111], [6.946, 0.243, 6.94], [10.189, 9.927, 15.706], [10.188, 9.025, 23.398], [3.184, 2.528, 21.829], [8.433, 4.932, 23.825], [8.436, 1.118, 22.31], [10.182, 2.53, 21.826], [4.935, 1.118, 22.313], [6.568, 0.969, 15.665], [8.438, 3.905, 19.853], [3.184, 7.776, 21.813], [1.436, 10.17, 23.83], [6.885, 1.384, 17.987], [8.439, 10.174, 23.83], [10.186, 5.248, 22.01], [6.686, 9.027, 23.402], [6.684, 10.502, 22.02], [1.438, 6.363, 22.293], [8.335, 5.634, 16.397], [8.434, 9.204, 20.055], [4.932, 10.173, 23.835], [3.141, 1.31, 18.273], [10.191, 7.776, 21.81], [3.186, 3.781, 23.411], [6.685, 3.784, 23.406], [8.434, 2.488, 23.782], [3.21, 2.807, 19.699], [10.184, 3.782, 23.408], [10.187, 10.502, 22.014], [6.731, 6.658, 18.282], [4.896, 0.148, 18.304], [8.464, 5.462, 18.454], [4.937, 2.486, 23.786], [5.07, 1.373, 20.058], [6.63, 7.988, 19.717], [1.436, 1.117, 22.308], [10.226, 2.85, 19.711], [1.468, 6.636, 20.138], [1.436, 7.727, 23.768], [10.172, 8.047, 19.761], [1.436, 4.926, 23.826], [1.425, 5.362, 18.478], [10.326, 4.146, 18.019], [2.8, 9.244, 17.812], [6.686, 5.249, 22.005], [8.439, 7.734, 23.764], [6.681, 2.529, 21.826], [3.188, 5.246, 22.012], [3.138, 8.014, 19.709], [8.436, 6.367, 22.291], [10.166, 6.708, 18.279], [4.937, 4.93, 23.826], [10.083, 9.53, 18.297], [3.186, 9.024, 23.4], [1.44, 9.194, 19.956], [6.87, 4.37, 15.822], [1.432, 2.483, 23.783], [4.854, 6.695, 20.15], [5.42, 2.592, 16.123], [8.424, 1.314, 20.073], [6.688, 7.779, 21.812], [0.184, 1.938, 14.033], [1.394, 1.398, 20.164], [10.254, 1.561, 18.154], [8.438, 6.679, 20.176], [4.856, 4.93, 15.99], [4.939, 7.733, 23.764], [3.05, 4.164, 18.202], [6.7, 2.764, 19.591], [3.186, 10.501, 22.017], [6.938, 5.742, 14.188], [4.808, 9.159, 19.646], [4.936, 6.365, 22.291], [1.37, 0.17, 18.5], [8.411, 10.518, 18.572], [3.126, 8.006, 15.068], [10.081, 4.844, 13.058], [8.679, 10.429, 16.236], [9.341, 3.152, 13.688], [3.103, 6.791, 18.059], [0.882, 6.511, 11.705], [3.072, 1.308, 12.904], [2.172, 7.841, 16.461], [0.758, 2.562, 16.185], [5.244, 10.31, 16.429], [10.057, 6.2, 15.275], [4.89, 5.386, 18.295], [8.663, 9.318, 12.042], [9.741, 7.435, 13.593], [6.845, 4.111, 17.873], [6.955, 5.432, 12.41], [0.248, 8.386, 15.985], [5.022, 3.859, 19.804], [10.009, 4.0, 15.255], [1.415, 3.931, 20.03], [7.821, 2.724, 14.977], [1.182, 0.956, 12.158], [6.865, 9.466, 18.275]]}, "run_times": ["melt and quench of 2 cells with the learned potential PET-MAD, 64 runs (168 atoms): 2,389 to 7,216 s each on 4 vCPUs (AMD EPYC, Intel Xeon).", "r²SCAN relaxation, 128 runs (168 atoms): 129 to 948 s each on 16 vCPUs (AMD EPYC, Intel Xeon).", "HSE06 single point, 4 runs (168 atoms): 418 to 875 s each on 16 vCPUs (AMD EPYC, Intel Xeon)."]}